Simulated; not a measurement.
{"formula": "ZrMnSi2", "space_group": "Immm", "property": "magnetic moments under pressure", "method": {"name": "r²SCAN, from cells of slightly less and more volume with the shape and atoms relaxed, at 0 K", "program": "dft", "known_error": "In our tests of r²SCAN on three strongly magnetic metals, the net moment's fall with pressure was within 12% of the measured one in two of them, but three times too small in YFe₂, and in 29 crystals whose d ln m/d ln V was 1 or more, another meta-GGA found no magnetic order in half, and typically differed by a factor of two in the rest."}, "notes": ["The remaining notes are on the crystal's structure and ground state.", "r²SCAN can give a metal moments that are too large, or that the real one lacks, and can choose the wrong order."], "values": {"log_moment_slope_with_log_volume": 2.37, "hydrostatic_bulk_modulus_GPa": 131}, "structure": {"cell": {"a": 5.163, "b": 7.913, "c": 17.412}, "sites": [["Zr", "4i", 0, 0, 0.1408], ["Zr", "8l", 0, 0.2571, 0.4055], ["Mn", "4g", 0, 0.2518, 0], ["Mn", "8k", 0.25, 0.25, 0.25], ["Si", "4e", 0.2593, 0, 0], ["Si", "4f", 0.2601, 0.5, 0], ["Si", "4i", 0, 0, 0.2977], ["Si", "4j", 0.5, 0, 0.2117], ["Si", "8l", 0, 0.3518, 0.1384]], "relaxed_in": "r²SCAN", "starting_structure": "a measured one from the Crystallography Open Database"}, "ground_state": {"method": "r²SCAN", "program": "dft", "energy_above_hull_meV_per_atom": 8, "magnetic_order": "antiferromagnetic"}, "notes_on_the_results": {"notes": ["With 2% less and more volume (steps of 0.02 in ln V), and the shape and atoms relaxed, in the same magnetic order, the pressure changes by +2.75 and −2.50 GPa, which is a bulk modulus of 131 GPa. Each 1% of volume changes a by 0.37%, b by 0.20% and c by 0.43%.", "The integral of the spin density's size, which is 0.72 μB per atom, changes by −4.85% when squeezed and by +4.63% when stretched, so d ln m/d ln V is 2.37."]}, "run_times": {"this_property": ["r²SCAN relaxation in a fixed cell, 6 runs (48 atoms, 140 k-points, spin-polarised): from 2.2 min (2 steps) to 5.8 min (4 steps) on 16 vCPUs (AMD EPYC), summing to 23 min."]}}